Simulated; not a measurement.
{"material": "amorphous Ta₆₃Si₃₇ oxide", "family": "optical oxide films and glasses", "design": {"base": "Ta", "second": "Si", "second_percent": 37, "third": null, "third_percent": 0, "fourth": null, "fourth_percent": 0}, "nominal_atomic_percent": {"O": 69.83, "Si": 11.16, "Ta": 19.0}, "method": "One cell of this glass, which learned potentials quenched from the melt and DFT then relaxed. One cell's values scatter about the glass's. Springs kept the hot anions from pairing. So fast a quench leaves more disorder than a real glass has, and the composition may really crystallise or unmix. VASP then calculated the cells in r²SCAN+rVV10 at one k-point, without spin. A cell counts as relaxed if no force is over 0.15 eV/Å. A learned potential proposes how the ions follow a strain or a field, and directions in which it slides are pinned. That can leave one cell's modulus a fifth too high. The moduli are Voigt's averages, an upper bound. Neighbours are counted within 1.32 times the cation's usual distance to its three nearest anions, and their means are over the cations. The mean bond length averages each kind of bond's median. The formation energy is from the elements' crystals and molecules, whose runs had their own cutoff and k-meshes, with no correction. The electrons' responses are plain r²SCAN's. The spectrum is of independent electrons on a finer mesh, with the empty bands raised by HSE06's shift. Tauc's line is fitted where α is 30,000 to 200,000 per cm, and no gap is given where it ends well below the cells' lowest transitions. The index is at 633 nm, from ε∞ in a finite field, with that spectrum's dispersion.", "check_against_measurements": {"summary": "Against measurements on dense films and bulk glasses of oxides and oxynitrides, this method's mean error, and its root-mean-square error in a change, were: density 1% low and 5% (45 cases); Young's modulus 18% low and 21% (29 cases); index 1% high and 3% (34 cases); dielectric constant κ 3% low and 37% (76 cases); Tauc gap 13% low and 23% (31 cases, and 1 with no value). Over amorphous materials of all sorts, they were 1% high and 2% for 50 bond lengths, and 1% high and 13% for 53 coordination numbers. No formation energy or thermal conductivity was compared.", "properties": {"density": {"bar": "met", "least_change_taken_as_resolved": "12%"}, "Young's modulus": {"bar": "missed, with an error in a change of 21% (23% among films), against a bar of 11% and 64% for predicting no change", "least_change_taken_as_resolved": "26%"}, "refractive index": {"bar": "missed, with an error in a change of 4.1% among films, against a bar of 3.5% and 19% for predicting no change", "least_change_taken_as_resolved": "7%"}, "dielectric constant κ": {"bar": "missed, with an error in a change of 37% (45% among films), against a bar of 15% and 90% for predicting no change", "least_change_taken_as_resolved": "57%"}, "Tauc gap": {"bar": "missed, with an error in a change of 23%, against a bar of 9% and 39% for predicting no change", "least_change_taken_as_resolved": "26%"}, "mean bond length": {"bar": "missed, with an error in a change of 2.7% among films, against a bar of 2% and 22% for predicting no change", "least_change_taken_as_resolved": "4%"}, "mean coordination number": {"bar": "missed, with an error in a change of 13% (15% among films), against a bar of 10% and 69% for predicting no change", "least_change_taken_as_resolved": "17%"}}}, "atoms_in_the_cell": {"O": 72, "Si": 11, "Ta": 20}, "density_g_per_cm3": 5.743, "youngs_modulus_gpa": 87.585, "mean_coordination": 4.968, "mean_bond_length_angstrom": 1.853, "formation_energy_ev_per_atom": -3.006, "static_dielectric_constant": 11.348, "refractive_index": 1.887, "tauc_gap_ev": 5.031, "bulk_modulus_gpa": 61.733, "shear_modulus_gpa": 34.659, "electronic_dielectric_constant": 3.441, "hse06_gap_between_levels_at_gamma_ev": 5.05, "failures": [], "structure_from_the_learned_potential": {"cubic_cell_side_angstrom": 11.512, "positions_angstrom": {"O": [[11.399, 2.869, 8.236], [11.089, 8.691, 2.087], [6.815, 4.194, 9.325], [5.282, 7.118, 6.966], [5.075, 2.768, 2.275], [3.216, 0.984, 2.71], [7.906, 0.359, 0.187], [6.873, 9.827, 6.969], [7.623, 7.628, 1.504], [8.092, 7.408, 6.179], [11.398, 11.381, 3.22], [3.442, 8.461, 5.457], [3.573, 8.711, 0.115], [11.236, 0.883, 9.955], [4.347, 1.467, 7.458], [9.825, 0.765, 7.734], [2.417, 8.719, 8.527], [7.056, 0.805, 2.609], [7.721, 7.807, 9.154], [1.633, 4.071, 9.768], [8.883, 5.47, 7.964], [1.366, 10.348, 10.694], [5.216, 0.529, 0.434], [0.469, 10.098, 5.847], [9.424, 9.453, 7.561], [0.661, 6.525, 3.909], [9.215, 2.691, 9.504], [4.597, 7.721, 2.519], [8.709, 10.325, 2.202], [3.635, 5.346, 8.027], [6.621, 3.462, 0.27], [4.721, 1.167, 4.732], [5.701, 5.479, 4.727], [6.715, 9.517, 11.118], [9.728, 1.234, 1.85], [4.11, 10.137, 7.141], [0.598, 4.128, 5.09], [11.071, 6.244, 1.167], [4.783, 10.862, 9.578], [0.693, 5.285, 7.631], [6.815, 3.112, 4.863], [1.944, 11.13, 7.643], [10.407, 6.505, 5.874], [8.629, 5.915, 10.841], [2.378, 6.421, 1.466], [11.17, 1.652, 5.367], [7.748, 11.119, 9.086], [5.121, 3.792, 6.682], [2.414, 1.019, 9.964], [10.498, 7.366, 9.05], [8.385, 5.28, 4.616], [9.14, 11.02, 5.377], [1.251, 7.719, 6.466], [4.469, 3.585, 10.295], [4.753, 5.141, 1.236], [0.367, 2.41, 2.967], [2.866, 10.77, 4.741], [4.746, 10.491, 2.676], [7.1, 1.044, 6.728], [6.968, 4.554, 2.6], [5.676, 9.058, 4.583], [0.765, 7.66, 10.963], [0.727, 0.866, 0.792], [9.176, 7.695, 3.771], [10.752, 4.891, 9.924], [5.705, 6.917, 11.141], [2.813, 5.646, 5.514], [2.158, 8.693, 2.866], [2.153, 1.93, 4.928], [6.234, 1.68, 9.777], [9.467, 8.243, 0.026], [3.146, 6.548, 10.507]], "Si": [[1.073, 0.455, 10.747], [9.01, 6.699, 5.053], [5.836, 3.997, 1.599], [8.344, 0.366, 1.731], [3.131, 0.806, 4.3], [0.32, 4.298, 8.826], [11.337, 1.12, 2.123], [6.98, 4.597, 4.21], [0.718, 2.639, 4.561], [10.401, 1.743, 8.87], [6.036, 3.155, 10.305]], "Ta": [[2.193, 8.687, 10.377], [5.389, 8.919, 6.378], [4.506, 5.53, 6.217], [8.663, 4.542, 9.476], [7.322, 7.777, 11.113], [5.721, 2.08, 6.073], [8.35, 11.067, 7.3], [9.203, 8.549, 2.085], [10.55, 6.758, 10.934], [2.163, 9.421, 6.63], [9.04, 7.646, 7.88], [10.905, 11.351, 5.034], [3.286, 4.902, 9.711], [0.809, 5.983, 5.825], [3.497, 0.229, 8.519], [0.91, 7.298, 2.298], [5.126, 0.842, 2.203], [4.138, 6.924, 0.909], [6.486, 11.379, 10.481], [3.867, 9.162, 3.609]]}}, "structure_relaxed_by_dft": {"cubic_cell_side_angstrom": 11.367, "positions_angstrom": {"O": [[0.151, 2.747, 8.154], [11.03, 8.675, 1.992], [6.693, 4.132, 9.217], [5.199, 7.028, 7.222], [4.705, 2.75, 2.14], [3.065, 0.825, 2.657], [7.852, 0.422, 0.202], [6.74, 9.784, 7.035], [7.62, 7.509, 1.509], [7.797, 7.337, 6.093], [11.242, 0.008, 3.332], [3.483, 8.278, 5.456], [3.594, 8.695, 0.195], [11.08, 0.733, 9.76], [4.335, 1.445, 7.298], [10.0, 0.64, 7.332], [2.394, 8.625, 8.379], [6.909, 0.923, 2.596], [7.703, 7.646, 8.994], [1.635, 4.081, 9.901], [8.746, 5.312, 7.798], [1.364, 10.143, 10.58], [5.212, 0.496, 0.381], [0.455, 10.13, 5.797], [9.36, 9.284, 7.354], [0.616, 6.551, 3.934], [9.149, 2.54, 9.063], [4.67, 7.505, 2.537], [8.578, 10.277, 2.202], [3.685, 5.09, 8.258], [6.437, 3.304, 0.243], [4.617, 1.179, 4.612], [5.478, 5.563, 4.834], [6.737, 9.345, 10.942], [9.586, 1.344, 1.901], [4.086, 10.037, 7.064], [0.647, 4.193, 4.985], [10.919, 6.148, 1.22], [4.809, 10.673, 9.45], [0.69, 5.245, 7.633], [6.569, 3.179, 4.587], [1.934, 11.049, 7.591], [10.113, 6.469, 5.898], [8.534, 5.763, 10.696], [2.394, 6.328, 1.496], [10.806, 1.932, 5.199], [7.949, 11.008, 9.013], [5.231, 3.747, 6.722], [2.404, 0.988, 9.902], [10.437, 7.194, 8.917], [8.094, 5.364, 4.302], [8.915, 10.866, 5.223], [1.154, 7.739, 6.351], [4.353, 3.111, 10.004], [4.31, 4.868, 0.576], [0.438, 2.507, 2.839], [2.862, 10.565, 4.763], [4.774, 10.326, 2.667], [7.127, 1.118, 6.601], [6.29, 4.806, 2.438], [5.72, 8.887, 4.608], [0.782, 7.509, 10.851], [0.655, 0.808, 0.785], [9.124, 7.751, 3.781], [10.6, 4.706, 9.833], [5.712, 6.751, 11.106], [2.735, 5.593, 5.746], [2.229, 8.574, 2.867], [2.002, 1.827, 4.897], [6.345, 1.563, 9.489], [9.401, 8.13, 11.348], [3.147, 6.613, 10.333]], "Si": [[1.051, 0.382, 10.62], [8.76, 6.687, 4.956], [5.442, 3.937, 1.372], [8.225, 0.464, 1.761], [3.029, 0.748, 4.259], [0.428, 4.195, 8.804], [11.197, 1.161, 2.141], [6.623, 4.718, 4.035], [0.668, 2.702, 4.451], [10.421, 1.612, 8.579], [5.953, 2.97, 10.084]], "Ta": [[2.222, 8.5, 10.208], [5.351, 8.738, 6.4], [4.435, 5.461, 6.453], [8.57, 4.368, 9.291], [7.353, 7.593, 10.942], [5.695, 2.089, 5.937], [8.261, 10.904, 7.171], [9.136, 8.521, 2.061], [10.444, 6.587, 10.804], [2.134, 9.407, 6.491], [9.028, 7.475, 7.685], [10.664, 0.051, 5.154], [3.361, 4.732, 9.999], [0.778, 5.96, 5.828], [3.52, 0.25, 8.44], [0.92, 7.239, 2.287], [4.998, 0.829, 2.15], [4.099, 6.967, 0.844], [6.526, 11.186, 10.326], [3.952, 8.959, 3.611]]}}, "run_times": ["melt and quench on the learned potential PET-MAD-S 1.6 (with VASP's single points, to correct its pressure), 6 runs (96 to 103 atoms): 4,120 to 8,003 s each on 4 vCPUs (AMD EPYC, Intel Xeon).", "r²SCAN+rVV10 relaxation in VASP, 6 runs (96 to 103 atoms): 398 to 2,305 s each on 16 vCPUs (AMD EPYC).", "r²SCAN response to a field in VASP, 4 runs (96 to 103 atoms): 2,314 to 5,165 s each on 16 vCPUs (AMD EPYC).", "r²SCAN+rVV10 force constants in VASP, 4 runs (96 to 103 atoms): 467 to 1,002 s each on 16 vCPUs (AMD EPYC, Intel Xeon).", "r²SCAN+rVV10 elastic constants in VASP, 6 runs (96 to 103 atoms): 687 to 1,431 s each on 16 vCPUs (AMD EPYC, Intel Xeon).", "HSE06 levels in VASP, 4 runs (96 to 103 atoms): 182 to 307 s each on 16 vCPUs (AMD EPYC, Intel Xeon).", "r²SCAN optical spectrum in VASP, 4 runs (96 to 103 atoms): 480 to 1,192 s each on 16 vCPUs (AMD EPYC).", "r²SCAN response to a field in VASP (again, by damped steps, as the Born charges had missed their sum rule) (96 atoms): 3,139 s on 16 vCPUs (AMD EPYC)."]}